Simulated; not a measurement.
{"formula": "SrCo3O(PO4)3", "space_group": "P2_1/m", "property": "electric field gradients and quadrupole couplings", "method": {"name": "r²SCAN+U (U = 2.3 eV on Co)", "program": "dft", "known_error": "In our tests on 74 crystals, none a known magnet or with a U, 83 quadrupole couplings lay typically 10% from the measured ones, but small ones can be far off, and in four salts with nearly degenerate d orbitals Fe's Mössbauer splittings were mostly 1.6 to 3 times too large."}, "notes": ["The gradients are for atoms at rest. Vzz is the tensor's principal value of largest size. A coupling is the size of eQVzz/h, for the isotope's tabulated quadrupole moment Q (Stone, IAEA, INDC(NDS)-0833, 2021). A site's number counts its element's sites in the structure's order.", "The remaining notes are on the crystal's structure and ground state.", "In our tests on oxides, the gap in r²SCAN with a U missed measured ones by 0.5 eV on average, and was about as often too wide as too narrow.", "r²SCAN+U can choose the wrong magnetic order, or give one to a crystal that really has none."], "caution": "Some of these results are doubtful; see the notes after them.", "values": {"sites": {"Sr": {"Vzz_1e21_V_per_m2": -4.28, "asymmetry": 0.62, "isotope": "87Sr", "quadrupole_coupling_size_MHz": 31.6, "highest_NQR_line_MHz": 5.09}, "Co1": {"Vzz_1e21_V_per_m2": -11.3, "asymmetry": 0.59, "Vzz_axis": "at 88° to its shortest bond (to O)", "isotope": "59Co", "quadrupole_coupling_size_MHz": 114, "highest_NQR_line_MHz": 23.6}, "Co2": {"Vzz_1e21_V_per_m2": 16.0, "asymmetry": 0.22, "Vzz_axis": "towards a neighbouring O", "isotope": "59Co", "quadrupole_coupling_size_MHz": 163, "highest_NQR_line_MHz": 34.7}, "Co3": {"Vzz_1e21_V_per_m2": 20.3, "asymmetry": 0.22, "Vzz_axis": "at 17° to its shortest bond (to O)", "isotope": "59Co", "quadrupole_coupling_size_MHz": 207, "highest_NQR_line_MHz": 44.0}, "P1": {"Vzz_1e21_V_per_m2": 1.29, "asymmetry": 0.61}, "P2": {"Vzz_1e21_V_per_m2": -1.99, "asymmetry": 0.43}, "P3": {"Vzz_1e21_V_per_m2": 0.45, "asymmetry": 0.53}, "O1": {"Vzz_1e21_V_per_m2": 9.21, "asymmetry": 0.56, "isotope": "17O", "quadrupole_coupling_size_MHz": 5.7, "highest_NQR_line_MHz": 1.62}, "O2": {"Vzz_1e21_V_per_m2": -10.3, "asymmetry": 0.04, "isotope": "17O", "quadrupole_coupling_size_MHz": 6.37, "highest_NQR_line_MHz": 1.91}, "O3": {"Vzz_1e21_V_per_m2": 9.37, "asymmetry": 0.64, "isotope": "17O", "quadrupole_coupling_size_MHz": 5.8, "highest_NQR_line_MHz": 1.63}, "O4": {"Vzz_1e21_V_per_m2": 7.53, "asymmetry": 0.86, "isotope": "17O", "quadrupole_coupling_size_MHz": 4.66, "highest_NQR_line_MHz": 1.26}, "O5": {"Vzz_1e21_V_per_m2": 8.4, "asymmetry": 0.68, "isotope": "17O", "quadrupole_coupling_size_MHz": 5.2, "highest_NQR_line_MHz": 1.45}, "O6": {"Vzz_1e21_V_per_m2": 10.7, "asymmetry": 0.38, "isotope": "17O", "quadrupole_coupling_size_MHz": 6.6, "highest_NQR_line_MHz": 1.93}, "O7": {"Vzz_1e21_V_per_m2": 7.63, "asymmetry": 0.37, "isotope": "17O", "quadrupole_coupling_size_MHz": 4.72, "highest_NQR_line_MHz": 1.38}, "O8": {"Vzz_1e21_V_per_m2": 10.1, "asymmetry": 0.46, "isotope": "17O", "quadrupole_coupling_size_MHz": 6.26, "highest_NQR_line_MHz": 1.81}, "O9": {"Vzz_1e21_V_per_m2": 9.01, "asymmetry": 0.23, "isotope": "17O", "quadrupole_coupling_size_MHz": 5.58, "highest_NQR_line_MHz": 1.66}, "O10": {"Vzz_1e21_V_per_m2": 9.23, "asymmetry": 0.44, "isotope": "17O", "quadrupole_coupling_size_MHz": 5.72, "highest_NQR_line_MHz": 1.66}}}, "structure": {"cell": {"a": 7.339, "b": 6.358, "c": 10.309, "beta": 99.38}, "sites": [["Sr", "2e", 0.3172, 0.25, 0.7956], ["Co", "2a", 0, 0, 0], ["Co", "2e", 0.3448, 0.25, 0.1977], ["Co", "2e", 0.7895, 0.25, 0.439], ["P", "2e", 0.2174, 0.25, 0.4775], ["P", "2e", 0.6854, 0.25, 0.1096], ["P", "2e", 0.7481, 0.25, 0.7611], ["O", "2e", 0.0226, 0.25, 0.3929], ["O", "2e", 0.116, 0.25, 0.0852], ["O", "2e", 0.3585, 0.25, 0.3842], ["O", "2e", 0.4862, 0.25, 0.0378], ["O", "2e", 0.6555, 0.25, 0.2546], ["O", "2e", 0.7869, 0.25, 0.6196], ["O", "2e", 0.9358, 0.25, 0.8539], ["O", "4f", 0.2088, 0.5514, 0.9182], ["O", "4f", 0.2447, 0.0601, 0.5713], ["O", "4f", 0.3693, 0.5609, 0.2099]], "relaxed_in": "r²SCAN+U (U = 2.3 eV on Co)", "starting_structure": "a guess, made by putting other elements into a known structure and scaling its cell"}, "ground_state": {"method": "r²SCAN+U", "program": "dft", "energy_above_hull_meV_per_atom": 49, "magnetic_order": "antiferromagnetic", "kind_of_order_is_decided_in_this_method": false}, "notes_on_the_results": {"notes": ["By Löwdin's projections, Co1's d orbitals hold 7.07 electrons, and dxy + dx²−y² − (dxz + dyz)/2 − dz² is −0.49, with z along the axis of Vzz; Co2's d orbitals hold 6.85 electrons, and dxy + dx²−y² − (dxz + dyz)/2 − dz² is +0.65, with z along the axis of Vzz; Co3's d orbitals hold 6.82 electrons, and dxy + dx²−y² − (dxz + dyz)/2 − dz² is +0.68, with z along the axis of Vzz. These counts move charge from anions to cations, so they compare only between sites with like neighbours, and to about 0.03 electron. A positive imbalance makes Vzz more positive, but uneven p orbitals, which aren't counted, often outweigh it.", "The gradients are those of the magnetic state, whose order, uneven filling of the orbitals or slight distortion can give a site a gradient or an asymmetry that the structure's symmetry forbids. Where it makes a site's atoms differ, the largest is given. Vzz runs from −11.3 to −9.7 at Co1, from +1.24 to +1.29 at P1, from +0.38 to +0.45 at P3 and from −10.3 to −9.7 at O2. An NQR line leaves out the hyperfine field of that order, which would split it.", "Where the asymmetry is near 1, Vzz's sign and axis say little.", "The remaining notes are on the crystal's structure and ground state.", "In its magnetic order, a distortion shifts atoms by up to 0.02 Å, which is averaged out in the structure that is given.", "The electrons with a U may settle in several states, and this is the lowest that a search found in this cell."]}, "run_times": {"this_property": ["r²SCAN+U single point with electric field gradients (80 atoms, 40 k-points, spin-polarised): 12 min on 16 vCPUs (AMD EPYC).", "r²SCAN+U single point (80 atoms, 40 k-points, spin-polarised): 13 min on 16 vCPUs (AMD EPYC).", "Together these used 6.6 vCPU-hours."]}}